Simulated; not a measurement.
{"formula": "ThNBr", "space_group": "P4/nmm", "property": "point defect", "of": {"defect": "Nb on Th's site"}, "method": {"name": "HSE06 supercell at one k-point, with the atoms held where r²SCAN+rVV10 left them after a search in PBEsol, and corrected for its size", "program": "VASP 6.6.1, with our DFT code for the band gap and the permittivities, and pydefect 0.10.1 for the correction"}, "notes": ["Charges from +1 to −3 were calculated, in a supercell of 48 atoms whose images lie 11.2 Å apart. There, at one mean-value k-point, away from Γ, VASP relaxed 14 defect structures with PBEsol, and then, with r²SCAN+rVV10, the best at each charge that the defect held. A relaxation stops, often at its first step in the second functional, once it is predicted to gain under 4 meV more in the first or 8 meV in the second, and that gain is counted. One that runs out of steps may have up to 50 meV left. The size correction (after Kumagai and Oba) uses a static permittivity of 11 to 25 by axis.", "Each charge's spin was chosen at a k-point that splits degenerate levels, and in PBEsol unless another came close there, so a higher one may be the true one. Only the nearest neighbours are listed, so longer bonds may be left out.", "The remaining notes are on the crystal's structure and ground state.", "The gap in r²SCAN+rVV10 is typically 20 to 30% too narrow, by our tests."], "caution": "Some of these results are doubtful; see the notes after them.", "structure": {"origin_choice": 2, "cell": {"a": 4.093, "c": 7.585}, "sites": [["Th", "2c", 0.25, 0.25, 0.1514], ["N", "2a", 0.75, 0.25, 0], ["Br", "2c", 0.25, 0.25, 0.6334]], "relaxed_in": "r²SCAN+rVV10", "starting_structure": "a calculated one from the Materials Project"}, "values": {"host_band_gap_eV": 3.63, "stable_charges": [1, 0, -1], "transition_levels": [{"charges": "+1/0", "above_valence_band_eV": 1.71, "below_conduction_band_eV": 1.92}, {"charges": "0/-1", "above_valence_band_eV": 3.29, "below_conduction_band_eV": 0.34}]}, "ground_state": {"method": "r²SCAN+rVV10", "program": "our DFT code", "energy_above_hull_meV_per_atom": 0, "magnetic_order": "none"}, "notes_on_the_results": {"notes": ["VASP then ran HSE06 on four of the defect's structures and on the perfect cell, with the atoms held. Those are the states that were stable in r²SCAN or might become so, with any other spin that lay lowest in PBEsol but that neither of the two could hold, and the hybrid hasn't tested any other charge. The valence-band top is the perfect cell's highest level, moved by r²SCAN's step from its k-point to the true top, and the gap of 3.6 eV is HSE06's by our DFT code. These values leave out spin–orbit coupling, which hardly changes the ground state's gap.", "As the Fermi level rises through the gap, the defect's charge goes from +1 to 0, then −1. (+1/0) lies 1.71 eV above the valence-band top and 1.92 eV below the conduction-band bottom. (0/−1) lies 3.29 eV above the valence-band top and 0.34 eV below the conduction-band bottom.", "Counting from the valence-band top, the study from r²SCAN+rVV10's energies, in the same gap, has (+1/0) at 1.83 eV; (0/−1) at 3.33 eV.", "At a charge of +1, it has 4 N at 2.05 Å and 2 Br at 3.47 to 3.50 Å, where Th had 4 N at 2.35 Å and 4 Br at 3.32 Å (of which 2 Br are now 3.53 to 3.55 Å away), and lies 0.5 Å off the site. At a charge of 0, with one unpaired electron and 88% of the atoms' spin on one Nb, it has 4 N at 2.08 Å, where Th had 4 N at 2.35 Å and 4 Br at 3.32 Å (of which 4 Br are now 3.65 Å away), and lies 0.6 Å off the site. At a charge of −1, with two unpaired electrons and 86% of the atoms' spin on one Nb, it has 4 N at 2.11 to 2.16 Å, where Th had 4 N at 2.35 Å and 4 Br at 3.32 Å (of which 4 Br are now 3.65 to 3.74 Å away), and lies 0.6 Å off the site.", "Where Nb has a partly filled d or f shell, its levels are less sure, since its structures and spins come from semilocal functionals, and a hybrid too can misplace such a shell. Much of the conduction-band bottom lies on Th, whose 5f levels r²SCAN+rVV10 misplaces, so the defect's levels are less sure than usual.", "In r²SCAN another spin lay about as low at a charge of −1. The hybrid may not have been run with that spin, so such a charge may be more stable than it seems here.", "HSE06 often makes so wide a gap too narrow, by a few tenths of an eV or, in the widest, by over 2 eV, so levels may lie further from one edge or both than is given, and one just inside the true gap may be missed.", "The remaining notes are on the crystal's structure and ground state.", "The crystal's strongest bonds, judged by their lengths, formed layers before its relaxation, and now form a three-dimensional network."], "on_the_method": {"known_error": "Twenty donors' levels were 0.13 eV from measured ones on average, but the eight deeper than 0.1 eV were 0.3 off and the worst 1.2."}}, "run_times": {"this_property": ["Our DFT code, r²SCAN single point, 2 runs (6 atoms): 5 s (64 k-points) and 7 s (294 k-points) on 4 vCPUs (AMD EPYC).", "Our DFT code, r²SCAN single point with band energies, 2 runs (6 atoms, 64 k-points): 6 s (bands at 10 k-points) and 8 s (bands at 67 k-points) on 4 vCPUs (AMD EPYC).", "Our DFT code, HSE06 single point with band energies (6 atoms, 64 k-points, bands at 1 k-point): 24 s on 16 vCPUs (AMD EPYC).", "Our DFT code, r²SCAN single point with band energies (6 atoms, 144 k-points, bands at 4 k-points): 8 s on 4 vCPUs (AMD EPYC).", "Our DFT code, r²SCAN DFPT Γ-point phonons, permittivity and Born charges with their ground state (6 atoms, 64 k-points, further k-points of its own for the field's response): 33 s on 4 vCPUs (AMD EPYC).", "pydefect, finite-size charge corrections, 19 runs: 2 to 3 s each on 4 vCPUs (AMD EPYC), summing to 46 s.", "Its runs, timed or not, include those on the perfect crystal, and the semilocal search for the defect's structures."]}}